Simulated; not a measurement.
{"formula": "Ac6CmO12", "space_group": "R-3", "property": "band gap", "method": {"name": "HSE06, without phonons or spin–orbit coupling, but for the values that name the coupling", "program": "dft", "known_error": "We have no test on such magnets, and in our tests on four magnetic dioxides of actinides HSE06 missed the measured gap by 0.3 eV on average."}, "notes": ["The least direct gap is taken within one spin.", "HSE06's band edges were sought on its k-mesh, at points where the ground state's bands lie at or near their edges, and where its own levels pointed to a narrower gap. So a place that symmetry doesn't fix is usually taken from those bands, and is only rough.", "That is with the moments along c, and is only an estimate, since a magnet's band edges may be other states in the two methods.", "Coordinates of k are in the reciprocal axes of the conventional cell.", "The remaining notes are on the crystal's structure and ground state.", "Nearly all the compounds of Cm from which the hull is built are copies of like elements' compounds, so a missing competing phase is likelier than usual.", "A partly filled 5f shell has several states in r²SCAN, and a calculation can end in one that is up to 0.1 eV per atom above the lowest, with another gap and another ranking of the magnetic orders.", "The ground state's moments on curium are the spins alone, without the orbital moments that spin–orbit coupling brings. The real moments on curium, and their order, may be quite different, or they may vanish.", "r²SCAN puts the filled 5f levels of curium too high and the empty ones too low, so the real gap may be much wider than r²SCAN's, as it was by 1.5 to 2 eV in our tests of three dioxides.", "r²SCAN can choose the wrong magnetic order, or give one to a crystal that really has none."], "caution": "The crystal's structure or ground state is in some doubt; see the notes after the results.", "structure": {"cell": {"a": 10.797, "c": 10.31}, "sites": [["Ac", "18f", 0.0463, 0.2537, 0.6488], ["Cm", "3a", 0, 0, 0], ["O", "18f", 0.038, 0.2277, 0.4051], ["O", "18f", 0.0429, 0.1862, 0.8951]], "relaxed_in": "r²SCAN", "starting_structure": "a guess, made by putting other elements into another crystal's structure, with its cell estimated from like compounds, by learned potentials and a fit to DFT's volumes"}, "values": {"band_gap_eV": 1.6, "gap_type": "indirect, but nearly direct", "valence_top_at": "near k = (0.36, 0.24, 0.14)", "conduction_bottom_at": "zone-boundary point k = (0.5, 0.5, 0)", "least_direct_gap_eV": 1.63, "least_direct_gap_at": "zone-boundary point k = (0.5, 0.5, 0)", "band_gap_with_spin_orbit_eV": 1.59}, "ground_state": {"method": "r²SCAN", "program": "dft", "energy_above_hull_meV_per_atom": 8, "band_gap_eV": 0.78, "band_gap_with_spin_orbit_eV": 0.78, "magnetic_order": "ferromagnetic", "kind_of_order_is_decided_in_this_method": false}, "notes_on_the_results": {"notes": ["At their nearest, the two edges' k-points lie 0.25 Å⁻¹ apart.", "Both edges belong to the majority spin.", "The gap with spin–orbit coupling is HSE06's, less the 0.01 eV that the coupling takes from the gap in r²SCAN on this structure.", "The remaining notes are on the crystal's structure and ground state.", "The magnetic order is undecided, since the lowest states are too close to rank with confidence. The spins lie 7.1 Å or more apart and hardly couple, so they would be paramagnetic at all but the lowest temperatures.", "The gap depends on the order: in r²SCAN and on the same k-points, another state, with opposed spins and no net moment, has a gap that is 0.05 eV wider."]}, "run_times": {"this_property": ["HSE06 single point with band energies (19 atoms, 3×3×3 k-mesh, bands at 3 k-points, spin-polarised): 5.4 min on 32 vCPUs (AMD EPYC).", "PBEsol+U single point, 4 runs (19 atoms, 2×2×2 k-mesh, spin-polarised): 7 to 19 s each on 4 vCPUs (AMD EPYC), summing to 48 s.", "PBEsol+U search for the lowest filling of the orbitals (19 atoms, 2×2×2 k-mesh, spin-polarised, light settings): 1.7 min on 4 vCPUs (AMD EPYC).", "HSE06 single point (19 atoms, 3×3×3 k-mesh, spin-polarised): 69 s on 32 vCPUs (AMD EPYC).", "Together these used 3.7 vCPU-hours."]}}